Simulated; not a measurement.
{"formula": "Al4SbAs3", "space_group": "P-43m", "property": "dielectric response", "method": {"name": "r²SCAN perturbation theory for the field, and r²SCAN+rVV10 finite displacements for the vibrations, at 0 K", "program": "dft", "known_error": "In our tests against measurements, in r²SCAN, electronic permittivities of main-group and closed-shell compounds were typically 4% too high (65 crystals), and static ones under 20 were 4% off (85, mostly measured at room temperature)."}, "notes": ["In our tests on crystals that have gaps under 1.5 eV and no Pb or Bi, the electronic permittivity was up to 40% off.", "The indices and the reflectance, at normal incidence, hold well below the gap and above the vibrations, and the polarisability is by Clausius and Mossotti's relation.", "Tensors have x along a and y in the plane of a and b, and a Born tensor is that of the atom at its site's listed position, with a row for each direction of the field.", "The listed frequencies are harmonic, at Γ and transverse, with each degenerate set given once. Stability away from Γ wasn't calculated.", "The static permittivity is for a cell that keeps its shape, so it leaves out any part from a piezoelectric strain.", "The values leave out spin–orbit coupling.", "The remaining notes are on the crystal's structure and ground state.", "Without spin–orbit coupling, a narrow gap in r²SCAN+rVV10 of a compound of Sb, Te, Hg or Tl can be too wide as well as too narrow.", "With spin–orbit coupling a gap in r²SCAN+rVV10 is usually too narrow, so it needn't be nearer the real one than the gap without."], "caution": "Some of these results are doubtful; see the notes after them.", "structure": {"cell": {"a": 5.79}, "sites": [["Al", "4e", 0.2591, 0.2591, 0.2591], ["Sb", "1a", 0, 0, 0], ["As", "3c", 0, 0.5, 0.5]], "relaxed_in": "r²SCAN+rVV10", "starting_structure": "an ordered model of a disordered alloy, made by putting other elements into a structure from the Materials Project or the Crystallography Open Database and relaxing it with the learned potential PET-OMat"}, "values": {"static_permittivity": 10.7, "electronic_permittivity": 8.8, "ionic_permittivity": 1.86, "refractive_index": 2.97, "principal_refractive_indices": [2.967, 2.967, 2.967], "birefringence": 0.0, "reflectance_below_the_gap": 0.246, "electronic_polarisability_Å3_per_formula_unit": 33.5, "static_permittivity_tensor": [[10.7, 0, 0], [0, 10.7, 0], [0, 0, 10.7]], "electronic_permittivity_tensor": [[8.8, 0, 0], [0, 8.8, 0], [0, 0, 8.8]], "born_charges_e": [{"site": "Al", "mean": 2.1, "tensor": [[2.1, -0.07, -0.07], [-0.07, 2.1, -0.07], [-0.07, -0.07, 2.1]]}, {"site": "Sb", "mean": -1.78}, {"site": "As", "mean": -2.21, "tensor": [[-2.43, 0, 0], [0, -2.1, 0], [0, 0, -2.1]]}], "infrared_active_frequencies_cm-1": [89, 202, 323, 347], "permittivity_that_each_adds": [0.0, 0.0, 0.13, 1.73], "other_optical_frequencies_cm-1": [98, 314, 373, 395], "highest_polar_longitudinal_frequency_cm-1": 381}, "ground_state": {"method": "r²SCAN+rVV10", "program": "dft", "energy_above_hull_meV_per_atom": 30, "magnetic_order": "none"}, "notes_on_the_results": {"notes": ["The least direct gap is only 1.06 eV in r²SCAN, whose gaps are usually too narrow, so the electronic permittivity and the figures that follow from it may be too large. In our tests r²SCAN's ε∞ was 7% above measurement in GaAs, but 29% in Cu₂O, whose band edge has d states.", "Of the 1.86 that the ions add to the mean permittivity, 1.73 comes from the vibration at 347 cm⁻¹ (kinetic energy 77% Al and 17% As). The lowest vibration that adds 0.1 or more is at 323 cm⁻¹ (77% Al and 16% As), and adds 0.13. The polar vibrations' mean frequency, weighted by what each adds and taken over inverse squares, is 345 cm⁻¹.", "The lowest optical vibration's kinetic energy is 45% Sb, 33% As and 22% Al, and the highest one's 100% Al."]}, "run_times": {"this_property": ["r²SCAN+rVV10 finite-difference Γ-point phonons with their ground state (8 atoms, 108 k-points): 20 s on 16 vCPUs (AMD EPYC).", "r²SCAN DFPT permittivity and Born charges with their ground state (8 atoms, 108 k-points, 500-point k-mesh for the density and further k-points of its own for the field's response): 38 s on 4 vCPUs (AMD EPYC).", "Together these used 7.9 vCPU-minutes."]}}